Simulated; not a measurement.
{"formula": "Lu2Cu(SO4)2(TeO3)2", "space_group": "P-1", "property": "altermagnetism and spin splitting", "method": {"name": "r²SCAN+U (U = 3 eV on Cu)", "program": "dft", "known_error": "Its classing of a given order agreed with a second analysis for all 137 antiferromagnets in our tests, so it is as sure as the calculated order and structure."}, "notes": ["The values leave out spin–orbit coupling.", "The remaining notes are on the crystal's structure and ground state.", "In our tests on ten oxides and oxychlorides of divalent Cu, the gap in r²SCAN with a U missed measured ones by 0.4 eV on average, and was from 1.0 too narrow to 0.4 too wide.", "r²SCAN+U can choose the wrong magnetic order, or give one to a crystal that really has none."], "values": {"is_altermagnet": false, "largest_spin_moment_within_a_sphere_μB": 0.73}, "structure": {"cell": {"a": 5.334, "b": 8.097, "c": 8.12, "alpha": 114.72, "beta": 105.91, "gamma": 96.86}, "sites": [["Lu", "2i", 0.3283, 0.2669, 0.4667], ["Cu", "1a", 0, 0, 0], ["Te", "2i", 0.3738, 0.7364, 0.8581], ["S", "2i", 0.0909, 0.7732, 0.2718], ["O", "2i", 0.0368, 0.251, 0.9239], ["O", "2i", 0.0579, 0.8055, 0.7716], ["O", "2i", 0.11, 0.3202, 0.6768], ["O", "2i", 0.1999, 0.9748, 0.4173], ["O", "2i", 0.3183, 0.684, 0.2803], ["O", "2i", 0.3723, 0.5769, 0.61], ["O", "2i", 0.3865, 0.0747, 0.1512]], "relaxed_in": "r²SCAN+U (U = 3 eV on Cu)", "starting_structure": "a measured one from the Crystallography Open Database"}, "ground_state": {"method": "r²SCAN+U", "program": "dft", "energy_above_hull_meV_per_atom": 0, "magnetic_order": "antiferromagnetic"}, "notes_on_the_results": {"notes": ["In the calculated order, spins are opposed in all of the Cu–Cu pairs at 5.33 Å. The real crystal's pattern can be another.", "It isn't an altermagnet, since a translation takes one spin's atoms to the other's, which makes the two spins' bands the same at every k-point. None of the orders that were searched is one."]}}